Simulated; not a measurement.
{"formula": "Zr8CN2", "space_group": "C2/m", "property": "Bader charges", "method": {"name": "r²SCAN, with Bader's analysis of the density", "program": "our DFT code", "known_error": "In our tests on over 100 crystals, our DFT code's and VASP's mean charges of an element differed by 0.01 e in the median, and by about 0.3 e at most, in perchlorates, where our DFT code's match a calculation with all the electrons."}, "notes": ["Sites are numbered by element in the order of the structure's list, and are given only where an element's atoms differ by 0.05 e or more.", "A Bader charge is not an oxidation state: in a salt it's usually smaller, and in an alloy it also counts how the atoms share the space.", "Our own script averages the atoms' charges, and gives any maximum of the density on a bond between two like atoms of a non-metal or metalloid to those atoms.", "Electrons between the atoms, as in an electride, count as an atom's unless the density has a maximum there."], "structure": {"cell": {"a": 10.392, "b": 7.702, "c": 4.95, "beta": 90.68}, "sites": [["Zr", "4i", 0.1779, 0, 0.742], ["Zr", "4i", 0.3937, 0, 0.248], ["Zr", "8j", 0.1036, 0.21, 0.2399], ["C", "2a", 0, 0, 0], ["N", "4i", 0.3897, 0, 0.7476]], "relaxed_in": "r²SCAN", "starting_structure": "a calculated one from the Alexandria database"}, "values": {"mean_charges_e": {"Zr": 0.78, "C": -2.31, "N": -1.97}, "charges_of_unlike_sites_e": {"Zr1": 0.57, "Zr2": 1.13, "Zr3": 0.71}, "mean_basin_volumes_Å3": {"Zr": 19.7, "C": 14.4, "N": 13.1}}, "ground_state": {"method": "r²SCAN", "program": "our DFT code", "energy_above_hull_meV_per_atom": 80, "magnetic_order": "none"}, "run_times": {"this_property": ["Our DFT code, r²SCAN single point with Bader charges (11 atoms, 480 k-points): 19 s on 16 vCPUs (AMD EPYC)."]}}